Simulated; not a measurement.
{"formula": "CaTi2O4", "space_group": "Cmcm", "property": "lattice thermal conductivity", "of": {"temperature_K": 600}, "method": {"name": "the phonons' Boltzmann equation with three-phonon, four-phonon and isotope scattering but none by spins, and wave-like tunnelling between branches, on forces from r²SCAN+U", "program": "The DFT code, phono3py 4.13 and FourPhonon 1.3, with our own scripts for the force constants", "known_error": "In our test of r²SCAN near 300 K on 44 crystals that are bonded in three dimensions, it lay typically 13% above single crystals' measured values and 50% above polycrystals', and one in ten was off by a factor of 2. None of those was a metal or a magnet, or held hydrogen."}, "notes": ["The conductivity is a mean over directions, for the perfect lattice as it is at 0 K, whether or not that survives to this temperature.", "The force constants were fitted to the forces in 50 randomly displaced supercells, with Born charges found by perturbation theory with PBEsol+U, on the crystal as relaxed in that.", "The strongest bonds set the cubic forces' share, which says little of a loosely held atom.", "The carriers' medians are weighted by the heat that each mode carries, and that of the free path needn't be the product of the other two. These medians follow whichever modes still carry the heat, so more scattering can raise them.", "Branches are counted from the lowest at each wavevector.", "The phonons' mesh has 650 wavevectors, and a listed mode's share of the heat is that of all its equivalent wavevectors together. The modes nearest Γ also stand for the longer waves that the mesh misses, so their shares, and those of the lowest frequencies, depend on the mesh.", "Tunnelling between branches is in the conductivity, and is left out of the shares of the heat and of the medians. Tunnelling isn't calculated again for any figure in grains, with one isotope or without four-phonon scattering.", "The grains' walls are taken to scatter every phonon.", "The heat capacity and the diffusivity too are the vibrations' alone.", "Wavevectors q are in the reciprocal axes of the conventional cell.", "The remaining notes are on the crystal's structure and ground state.", "r²SCAN+U can choose the wrong magnetic order, or give one to a crystal that really has none.", "A U can give moments to a compound with one d electron that really has none, as it does the metal SrVO₃, and VO₂, whose ions really pair."], "caution": "The crystal's structure or ground state is in some doubt; see the notes after the results.", "structure": {"cell": {"a": 3.094, "b": 10.024, "c": 9.987}, "sites": [["Ca", "4c", 0, 0.1142, 0.25], ["Ti", "8f", 0, 0.368, 0.0678], ["O", "4a", 0, 0, 0], ["O", "4c", 0, 0.4408, 0.25], ["O", "8f", 0, 0.2722, 0.6072]], "relaxed_in": "r²SCAN+U (U = 1.4 eV on Ti)", "starting_structure": "a measured one from the Crystallography Open Database"}, "values": {"conductivity_W_per_m_K": 5.8, "conductivity_by_axis_W_per_m_K": {"a": 6.7, "b": 5.4, "c": 5.2}, "isotopically_pure_conductivity_W_per_m_K": 5.8, "conductivity_in_100_nm_grains_W_per_m_K": 4.7, "lattice_thermal_diffusivity_mm2_per_s": 1.6, "isochoric_heat_capacity_MJ_per_m3_K": 3.5, "heat_carriers": {"median_free_path_nm": 13, "median_speed_km_per_s": 4.2, "median_lifetime_ps": 2.8, "percent_of_heat_capacity_that_carries_half_the_heat": 1.1}, "frequency_below_which_heat_is_carried_cm-1": {"50%": 106, "90%": 305}, "percent_of_heat_by_frequency_cm-1": {"0 to 50": 11, "50 to 100": 34, "100 to 150": 22, "150 to 200": 8, "200 to 250": 9, "250 to 300": 6, "300 to 350": 4, "350 to 400": 2, "400 to 450": 1, "over 450": 4}, "percent_of_heat_by_branch": {"1": 25, "2": 15, "3": 20, "4": 5, "5": 6, "6": 2, "7 to 42": 28}, "modes_that_carry_the_most_heat": [{"branch": 3, "at": "q = (0, 1/5, 0)", "equivalent_wavevectors": 2, "frequency_cm-1": 53, "speed_km_per_s": 7.9, "lifetime_ps": 17, "percent_of_heat": 2.8}, {"branch": 3, "at": "q = (0, 0, 1/5)", "equivalent_wavevectors": 2, "frequency_cm-1": 57, "speed_km_per_s": 8.4, "lifetime_ps": 13, "percent_of_heat": 2.6}, {"branch": 1, "at": "q = (1/13, 1/5, 0)", "equivalent_wavevectors": 4, "frequency_cm-1": 44, "speed_km_per_s": 4.2, "lifetime_ps": 25, "percent_of_heat": 2.4}, {"branch": 1, "at": "q = (1/13, 1/5, 1/5)", "equivalent_wavevectors": 8, "frequency_cm-1": 53, "speed_km_per_s": 4.3, "lifetime_ps": 13, "percent_of_heat": 2.3}, {"branch": 3, "at": "q = (1/13, 0, 0)", "equivalent_wavevectors": 2, "frequency_cm-1": 65, "speed_km_per_s": 7.8, "lifetime_ps": 9.8, "percent_of_heat": 2.1}, {"branch": 3, "at": "q = (1/13, 0, 1/5)", "equivalent_wavevectors": 4, "frequency_cm-1": 84, "speed_km_per_s": 7.7, "lifetime_ps": 6.2, "percent_of_heat": 2.0}, {"branch": 3, "at": "q = (0, 1/5, 1/5)", "equivalent_wavevectors": 4, "frequency_cm-1": 78, "speed_km_per_s": 8.0, "lifetime_ps": 6.2, "percent_of_heat": 1.9}, {"branch": 3, "at": "q = (1/13, 1/5, 1/5)", "equivalent_wavevectors": 8, "frequency_cm-1": 104, "speed_km_per_s": 7.8, "lifetime_ps": 3.1, "percent_of_heat": 1.8}], "heat_capacity_weighted_anharmonic_linewidth_percent_of_frequency": 3.2, "cubic_forces_at_classical_thermal_displacements_percent_of_harmonic": 21, "four_phonon_percent_of_heat_carrying_phonons_scattering": 14, "tunnelling_percent_of_conductivity": 12}, "ground_state": {"method": "r²SCAN+U", "program": "dft", "energy_above_hull_meV_per_atom": 0, "magnetic_order": "antiferromagnetic"}, "notes_on_the_results": {"notes": ["The forces are those of its antiferromagnetic order at 0 K. Its spins or orbitals then have less symmetry than the crystal, so the fit averages the force constants over their domains, and misses the harmonic forces by 0.2%. Heat that the spins carry is left out, and so is their scattering of phonons. In our test at 300 K, MnF₂, MnO and MnTe, and NiO and Fe₂O₃ with a U, came out at 0.7 to 1.4 times their measured conductivities, but Cr₂O₃ at 3.4 times.", "The conductivity would be 17% higher without four-phonon scattering, and 1% lower in the relaxation-time approximation.", "Our own correction for the longest sound waves, which phono3py's mesh samples poorly, gives 10% of the conductivity.", "A separate calculation of its harmonic spectrum, by frozen waves, found no imaginary mode at its own wavevectors.", "The remaining notes are on the crystal's structure and ground state.", "Only estimates put some other structures of this formula higher, so one may still be lower. They rest on stored DFT results in the DFT code's r²SCAN+U+rVV10, shifted by a fit to the scale of the DFT code's r²SCAN+U. Only the shift depends on structures that a learned potential relaxed.", "The lowest calculated mixture of competing phases rests on the fitted energy of Ti, with which that metal's compounds are usually off by 0.1 eV for each of its atoms, and seldom by over 0.3. Alloys and other metal-rich compounds of Ti are left out in r²SCAN+U, and one of them might lower the mixture."]}, "run_times": {"this_property": ["Drawing of randomly displaced supercells: 3 s on 4 vCPUs (AMD EPYC).", "r²SCAN+U single point, 54 runs (spin-polarised): from 1.9 min (84 atoms, 2×2×2 k-mesh) to 42 min (140 atoms, 2×2×2 k-mesh) on 16 vCPUs, summing to 9.1 h.", "PBEsol+U single point, 2 runs (28 atoms, 40 k-points, spin-polarised): 53 to 62 s each on 4 vCPUs (Intel Xeon).", "PBEsol+U single point (28 atoms, 126 k-points, spin-polarised): 27 s on 16 vCPUs (Intel Xeon).", "PBEsol+U search for the lowest filling of the orbitals (28 atoms, 12 k-points, spin-polarised, light settings): 3.4 min on 4 vCPUs (Intel Xeon).", "PBEsol+U relaxation (28 atoms, 40 k-points, spin-polarised, 6 steps): 33 s on 16 vCPUs (AMD EPYC).", "PBEsol+U single point with band energies, 2 runs (28 atoms, 126 k-points, spin-polarised): 38 s (bands at 20 k-points) and 56 s (bands at 95 k-points) on 16 vCPUs (Intel Xeon).", "PBEsol+U DFPT permittivity and Born charges with their ground state (28 atoms, 48 k-points, 64-point k-mesh for the field's response in a reduced basis, spin-polarised): 5.3 min on 16 vCPUs (AMD EPYC).", "phono3py and FourPhonon, phonon Boltzmann transport with three-phonon scattering and randomly sampled four-phonon processes, after a fit of force constants to given forces (14 atoms, 650 three-phonon q-points): 4.0 min on 16 vCPUs (Intel Xeon).", "Together these used 149 vCPU-hours."]}}